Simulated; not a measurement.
{"formula": "Mo2O2(PO4)(P2O7)", "space_group": "P-1", "property": "electric field gradients and quadrupole couplings", "method": {"name": "r²SCAN+U (U = 2.7 eV on Mo)", "program": "dft", "known_error": "In our tests on 74 crystals, none a known magnet or with a U, 83 quadrupole couplings lay typically 10% from the measured ones, but small ones can be far off, and in four salts with nearly degenerate d orbitals Fe's Mössbauer splittings were mostly 1.6 to 3 times too large."}, "notes": ["The gradients are for atoms at rest. Vzz is the tensor's principal value of largest size. A coupling is the size of eQVzz/h, for the isotope's tabulated quadrupole moment Q (Stone, IAEA, INDC(NDS)-0833, 2021). A site's number counts its element's sites in the structure's order.", "The gradients are those of the magnetic state, whose order, uneven filling of the orbitals or slight distortion can give a site a gradient or an asymmetry that the structure's symmetry forbids. Where it makes a site's atoms differ, the largest is given. An NQR line leaves out the hyperfine field of that order, which would split it.", "The remaining notes are on the crystal's structure and ground state.", "The gap in r²SCAN+U may be too narrow, but a U on Mo or W can also open a gap in a crystal that is really a metal.", "r²SCAN+U can choose the wrong magnetic order, or give one to a crystal that really has none.", "A U can give moments to a compound with one d electron that really has none, as it does the metal SrVO₃, and VO₂, whose ions really pair."], "caution": "Some of these results are doubtful; see the notes after them.", "values": {"sites": {"Mo1": {"Vzz_1e21_V_per_m2": -12.5, "asymmetry": 0.09, "isotope": "95Mo", "quadrupole_coupling_size_MHz": 6.63, "highest_NQR_line_MHz": 1.99}, "Mo2": {"Vzz_1e21_V_per_m2": -4.31, "asymmetry": 1.0, "isotope": "95Mo", "quadrupole_coupling_size_MHz": 2.29, "highest_NQR_line_MHz": 0.607}, "P1": {"Vzz_1e21_V_per_m2": 4.42, "asymmetry": 0.96}, "P2": {"Vzz_1e21_V_per_m2": -2.57, "asymmetry": 0.63}, "P3": {"Vzz_1e21_V_per_m2": 4.84, "asymmetry": 0.12}, "O1": {"Vzz_1e21_V_per_m2": 9.97, "asymmetry": 0.29, "Vzz_axis": "at 13° to its shortest bond (to P)", "isotope": "17O", "quadrupole_coupling_size_MHz": 6.17, "highest_NQR_line_MHz": 1.82}, "O2": {"Vzz_1e21_V_per_m2": 8.74, "asymmetry": 0.25, "Vzz_axis": "towards a neighbouring P", "isotope": "17O", "quadrupole_coupling_size_MHz": 5.41, "highest_NQR_line_MHz": 1.6}, "O3": {"Vzz_1e21_V_per_m2": 10.5, "asymmetry": 0.17, "Vzz_axis": "towards a neighbouring P", "isotope": "17O", "quadrupole_coupling_size_MHz": 6.48, "highest_NQR_line_MHz": 1.93}, "O4": {"Vzz_1e21_V_per_m2": -5.82, "asymmetry": 0.19, "Vzz_axis": "towards a neighbouring Mo", "isotope": "17O", "quadrupole_coupling_size_MHz": 3.6, "highest_NQR_line_MHz": 1.07}, "O5": {"Vzz_1e21_V_per_m2": 10.2, "asymmetry": 0.36, "Vzz_axis": "at 12° to its shortest bond (to P)", "isotope": "17O", "quadrupole_coupling_size_MHz": 6.29, "highest_NQR_line_MHz": 1.84}, "O6": {"Vzz_1e21_V_per_m2": 9.73, "asymmetry": 0.32, "Vzz_axis": "at 13° to its shortest bond (to P)", "isotope": "17O", "quadrupole_coupling_size_MHz": 6.02, "highest_NQR_line_MHz": 1.77}, "O7": {"Vzz_1e21_V_per_m2": 10.9, "asymmetry": 0.11, "Vzz_axis": "towards a neighbouring P", "isotope": "17O", "quadrupole_coupling_size_MHz": 6.75, "highest_NQR_line_MHz": 2.02}, "O8": {"Vzz_1e21_V_per_m2": 11.0, "asymmetry": 0.17, "Vzz_axis": "towards a neighbouring P", "isotope": "17O", "quadrupole_coupling_size_MHz": 6.84, "highest_NQR_line_MHz": 2.04}, "O9": {"Vzz_1e21_V_per_m2": 9.29, "asymmetry": 0.14, "Vzz_axis": "towards a neighbouring P", "isotope": "17O", "quadrupole_coupling_size_MHz": 5.75, "highest_NQR_line_MHz": 1.72}, "O10": {"Vzz_1e21_V_per_m2": 13.1, "asymmetry": 0.52, "Vzz_axis": "at 26° to its shortest bond (to P)", "isotope": "17O", "quadrupole_coupling_size_MHz": 8.09, "highest_NQR_line_MHz": 2.32}, "O11": {"Vzz_1e21_V_per_m2": -5.29, "asymmetry": 0.23, "Vzz_axis": "towards a neighbouring Mo", "isotope": "17O", "quadrupole_coupling_size_MHz": 3.28, "highest_NQR_line_MHz": 0.972}, "O12": {"Vzz_1e21_V_per_m2": 10.6, "asymmetry": 0.12, "Vzz_axis": "towards a neighbouring P", "isotope": "17O", "quadrupole_coupling_size_MHz": 6.55, "highest_NQR_line_MHz": 1.96}, "O13": {"Vzz_1e21_V_per_m2": 10.5, "asymmetry": 0.25, "Vzz_axis": "towards a neighbouring P", "isotope": "17O", "quadrupole_coupling_size_MHz": 6.52, "highest_NQR_line_MHz": 1.93}}}, "structure": {"cell": {"a": 6.343, "b": 6.905, "c": 12.435, "alpha": 81.47, "beta": 87.13, "gamma": 76.01}, "sites": [["Mo", "2i", 0.1939, 0.1721, 0.128], ["Mo", "2i", 0.2411, 0.1864, 0.6212], ["P", "2i", 0.1345, 0.3778, 0.3543], ["P", "2i", 0.2621, 0.9914, 0.8786], ["P", "2i", 0.2769, 0.7446, 0.3141], ["O", "2i", 0.0787, 0.8109, 0.3856], ["O", "2i", 0.0949, 0.5038, 0.6383], ["O", "2i", 0.105, 0.8526, 0.8756], ["O", "2i", 0.1413, 0.4178, 0.0832], ["O", "2i", 0.1614, 0.2131, 0.2783], ["O", "2i", 0.2193, 0.1679, 0.7892], ["O", "2i", 0.2413, 0.2767, 0.46], ["O", "2i", 0.2365, 0.0669, 0.9895], ["O", "2i", 0.2696, 0.8669, 0.2021], ["O", "2i", 0.282, 0.5195, 0.2936], ["O", "2i", 0.3296, 0.9389, 0.6251], ["O", "2i", 0.479, 0.7299, 0.377], ["O", "2i", 0.4925, 0.8546, 0.8717]], "relaxed_in": "r²SCAN+U (U = 2.7 eV on Mo)", "starting_structure": "a calculated one from the Alexandria database"}, "ground_state": {"method": "r²SCAN+U", "program": "dft", "energy_above_hull_meV_per_atom": 0, "magnetic_order": "ferromagnetic", "kind_of_order_is_decided_in_this_method": false}, "notes_on_the_results": {"notes": ["By Löwdin's projections, O10's p orbital along the axis of Vzz holds 1.48 electrons, and the two across it 1.80 each on average; O7's p orbital along the axis of Vzz holds 1.53 electrons, and the two across it 1.78 each on average; O8's p orbital along the axis of Vzz holds 1.53 electrons, and the two across it 1.77 each on average. These counts move charge from anions to cations, so they compare only between sites with like neighbours, and to about 0.03 electron. In our tests such counts followed large changes of a gradient, but not always those of about 10%.", "Where the asymmetry is near 1, Vzz's sign and axis say little.", "The remaining notes are on the crystal's structure and ground state.", "The magnetic order is undecided, since the lowest states are too close to rank with confidence.", "The gap depends on the order: in r²SCAN+U and on the same k-points, another state, with opposed spins and no net moment, has a gap that is 0.15 eV wider.", "The electrons with a U may settle in several states, and this is the lowest that a search found in this cell."]}, "run_times": {"this_property": ["r²SCAN+U single point with electric field gradients (36 atoms, 90 k-points, spin-polarised): 1.8 min on 16 vCPUs (AMD EPYC).", "r²SCAN+U single point (36 atoms, 90 k-points, spin-polarised): 87 s on 16 vCPUs (AMD EPYC).", "Together these used 52 vCPU-minutes."]}}